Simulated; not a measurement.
{"formula": "Na6NpO6", "space_group": "R-3", "property": "orbital make-up of the electronic states", "method": {"name": "r²SCAN+U (U = 1 eV on Np), with Löwdin's projections of the states", "program": "dft", "known_error": "We haven't tested it with a U on an f shell, and without a U another choice of orbitals often changes a share by 10 to 60% of itself, and typically moves a centre by 0.1 eV, or by 0.3 for an early metal's d and 0.7 for a metal's p."}, "notes": ["The DFT code projects the states on free atoms' orbitals, made orthogonal by Löwdin's method, and our own script averages over energy, so counts and shares are approximate.", "A shell's centre is the mean energy of the middle 80% of its filled states, over all its element's atoms, and its marks are the means around their 10% and 90% points. Its count includes its share of the bonds, so a formally empty shell has one too.", "What a shell has below the lowest energy that is counted, as in the 2s bands of N, O and F, is left out, so its count can be short.", "Energies are from the valence-band top, and states are counted down to −12 eV. A shell may have gaps between its marks, so its centre is a mean and needn't be a level. Weight in a distant band can pull a mark far out, and the centre too.", "The U lowers the filled states of the shell that it acts on and raises the empty ones, so these figures depend on its size.", "In reality the 5f states of Np are much changed by spin–orbit coupling and by correlation, which are left out, so their figures are only a rough guide.", "The shares of the highest filled and the lowest empty state are means over any states that are degenerate with them. Those within 0.3 eV can differ, since a flatter band nearby can outweigh that state.", "The rest of the states lies in shells that aren't named, such as most elements' outer s, or in no orbital, as between the atoms. Most metals' empty p shells aren't projected on, so their neighbours' counts and shares take in part of that weight.", "The d shell of Np is wide enough to take in part of the neighbours' states, so its weight in the filled states can be too high.", "The remaining notes are on the crystal's structure and ground state.", "The ground state's moments on neptunium are the spins alone, without the orbital moments that spin–orbit coupling brings. The real moments on neptunium, and their order, may be quite different, or they may vanish.", "With spin–orbit coupling a gap in r²SCAN+U is usually too narrow, so it needn't be nearer the real one than the gap without.", "r²SCAN+U can choose the wrong magnetic order, or give one to a crystal that really has none."], "caution": "The crystal's structure or ground state is in some doubt; see the notes after the results.", "structure": {"cell": {"a": 9.039, "c": 7.634}, "sites": [["Na", "18f", 0.0428, 0.2604, 0.6694], ["Np", "3a", 0, 0, 0], ["O", "18f", 0.0481, 0.2078, 0.1592]], "relaxed_in": "r²SCAN+U (U = 1 eV on Np)", "starting_structure": "a guess, made by putting other elements into another crystal's structure, and relaxing or resizing it with learned potentials"}, "values": {"filled_shells": {"Np 6d": {"electrons_per_atom": 1.8, "centre_eV": -2.66, "lower_mark_eV": -3.0, "upper_mark_eV": -2.2}, "Np 5f": {"electrons_per_atom": 3.6, "centre_eV": -0.97, "lower_mark_eV": -2.0, "upper_mark_eV": 0.0}, "O 2p": {"electrons_per_atom": 4.9, "centre_eV": -1.43, "lower_mark_eV": -2.7, "upper_mark_eV": -0.3}}, "shares_within_0.3_eV_of_the_valence_band_top_percent": {"O 2p": 65, "Np 5f": 29, "the rest": 6}, "shares_within_0.3_eV_of_the_conduction_band_bottom_percent": {"Np 5f": 81, "O 2p": 12, "the rest": 8}, "shares_of_the_highest_filled_state_percent": {"Np 5f": 95, "O 2p": 5}, "shares_of_the_lowest_empty_state_percent": {"Np 5f": 62, "O 2p": 8, "the rest": 29}, "other_spins_edge_below_the_valence_band_top_eV": 0.09, "other_spins_edge_above_the_conduction_band_bottom_eV": 0.25, "top_and_bottom_have_opposite_spins": false}, "ground_state": {"method": "r²SCAN+U", "program": "dft", "energy_above_hull_meV_per_atom": 0, "magnetic_order": "ferromagnetic", "kind_of_order_is_decided_in_this_method": false}, "notes_on_the_results": {"notes": ["The remaining notes are on the crystal's structure and ground state.", "The magnetic order is undecided, since the lowest states are too close to rank with confidence.", "The gap depends on the order: in r²SCAN+U and on the same k-points, another state, with opposed spins and no net moment, has a gap that is 0.12 eV wider.", "The electrons with a U may settle in several states, and this is the lowest that a search found in this cell."]}, "run_times": {"this_property": ["r²SCAN+U single point with density of states (13 atoms, 5×5×5 k-mesh, 10×10×10 k-mesh for the density of states, spin-polarised): 21 s on 16 vCPUs (AMD EPYC)."]}}